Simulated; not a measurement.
{"series": "Ba on Cd's site in different crystals", "what_changes": "the host, in order of its band gap", "about": "These values are gathered from the members' own records, and the series may have further members that aren't given here. A pair of members is compared in the methods that have both. The methods disagree on it if two put it in opposite orders, each by more than any stated margin, and it's otherwise too close to tell if one is within that margin. Signs are counted likewise. A percentage is null where the mean size is within the margin. Agreement between methods doesn't show that they're right.", "quantities": [{"quantity": "the donor level, at which it stops being positive, in eV below the conduction-band bottom", "methods_and_checks": ["Each member is one guest atom in a supercell at one k-point, corrected for the cell's size, and usually by a larger cell in r²SCAN, which in narrow gaps has four. With VASP its structures were searched for in PBEsol and relaxed in r²SCAN, with rVV10 where that is named. The hybrids HSE06 and DD-RSH-CAM, in our DFT code, start mainly from those and from each other's, and r²SCAN's levels are set against HSE06's band edges, so the three aren't independent. Spin–orbit coupling is left out. Where an element has several sites, members may be on different ones. A value that isn't settled is left out, and the members' own records have further doubts. On 104 measured levels r²SCAN was 14% of the gap off on average, which passed our mark. It missed on 3d metals on a site and in Ge. On 105 measured levels HSE06 was 13% of the gap off on average, which passed our mark. It missed on 3d metals on a site, on interstitials and in Ge. On 98 measured levels DD-RSH-CAM was 16% of the gap off on average, which passed our mark. It missed on 3d metals on a site, on interstitials, in Ge, on single acceptors, on interstitial hydrogen and on 3d metals. The tests of the method as it's run here weren't blind: the calculation, and our rules for which values count, were refined after results on those cases had been seen, though nothing was fitted to them. In earlier blind tests against measurement, all three passed our mark on hydrogen and missed it on single donors, and r²SCAN passed it on 3d metals and missed it on single acceptors. A level in the gap is never negative, so the tally of signs says nothing here."], "members": [{"member": "CdSe (P6_3mc)", "note": "None is counted, though there may be one, in each method."}, {"member": "CdTe (F-43m)", "note": "It is (+2/0) in DD-RSH-CAM. It rests on a trapped carrier's orbital in r²SCAN+rVV10. None was found in HSE06.", "r²SCAN+rVV10": 1.45, "DD-RSH-CAM": 1.78}, {"member": "CdS (F-43m)", "note": "It is (+2/0) in HSE06 and DD-RSH-CAM. It rests on a trapped carrier's orbital in r²SCAN.", "r²SCAN": 2.0, "HSE06": 2.04, "DD-RSH-CAM": 2.3}, {"member": "CdS (P6_3mc)", "note": "None is counted, though there may be one, in r²SCAN+rVV10 and HSE06.", "DD-RSH-CAM": 2.66}]}, {"quantity": "formation energy from the elements at 0 K, with the Fermi level in mid-gap, in eV", "methods_and_checks": ["The guest comes from its element at 0 K, and any atom that it replaces returns to its own, so no compound limits their chemical potentials. The Fermi level is in the middle of HSE06's gap, and each method has its own lowest charge there. The elements have r²SCAN's structures and magnetic orders in each method, but for weak moments and moves worth under 0.05 eV, and any change that r²SCAN found in a larger supercell is added in each. Unless it's noted otherwise, the r²SCAN and rev-vdW-DF2 values are VASP's, shifted by our DFT code's difference from it on single points in r²SCAN. The HSE06 value comes from the same code and supercells as its levels, with no dispersion forces. The rev-vdW-DF2 value comes from single points in VASP on r²SCAN's structures and spins, at each charge within 0.5 eV of the lowest in r²SCAN. HSE06's and rev-vdW-DF2's formation energies haven't been checked against measurements."], "members": [{"member": "CdTe (F-43m)", "r²SCAN+rVV10": -1.71, "HSE06": -1.31, "rev-vdW-DF2": -1.56}, {"member": "CdS (F-43m)", "r²SCAN": -2.0, "HSE06": -1.92, "rev-vdW-DF2": -1.97}], "agreement": {"margin": 0.1, "all methods": {"on_each_member's_sign": {"agree": 2, "disagree": 0}, "on_each_pair's_order": {"agree": 1, "disagree": 0}}, "rev-vdW-DF2 against HSE06": {"on_each_member's_sign": {"agree": 2, "disagree": 0}, "on_each_pair's_order": {"agree": 1, "disagree": 0}, "mean_difference": -0.15, "mean_absolute_difference_as_percent_of_the_mean_size": 9.3, "mean_absolute_difference_in_changes_between_members_as_percent_of_their_mean_size": 32.8}}}]}